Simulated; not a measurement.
{"fragment": "SiCl(CH3)2", "formula": "SiC2H6Cl", "face": "Cu(111)", "about": "Part of a network of reactions for the thermal atomic layer deposition of Cu on itself. The slab was cut from the crystal at rev-vdW-DF2's lattice (a = 3.608 Å), and is 6.2 Å thick, with its lowest 50% of atoms held. In rev-vdW-DF2's tests of this slab with Cl, CO and an adatom, a finer k-mesh than the energies' moved an energy of adsorption by up to 0.02 eV (1.4%), a wider cell (where the site was the same) by 0.03 eV (2.2%), and more held layers by 0.04 eV (3.0%), where the percentages are of those energies' mean size.", "method": "Plane-wave PAW DFT. rev-vdW-DF2 made the structures and vibrations, from starts that learned potentials proposed, and r²SCAN+rVV10, optB88-vdW and RPBE are single points on those structures. optB88-vdW is close kin to rev-vdW-DF2, so their agreement shows little, and RPBE has no dispersion, so it binds large fragments too weakly. A star marks what is adsorbed. Each fragment is alone in its cell on a clean face, where a film that grows is crowded and rough. Energies are electronic, with no zero-point energy unless they say so. The slab is Cu64, with its lowest 32 atoms held, in a cell of 0.90 nm² by 22.5 Å, with a dipole correction. Its k-mesh is 2×2 shifted for structures and 4×4 shifted for energies, which are extrapolated from a Gaussian smearing of 0.2 eV. Each energy had a search for lower electronic states. rev-vdW-DF2's also tested for a magnet, and the other methods have spin only where it found one. Free molecules and solids were relaxed in rev-vdW-DF2 too, in cells and meshes of their own, and each method has one cutoff for them and the slab. Atoms count as bonded within 1.22 times the sum of their covalent radii plus 0.1 Å, and hollows of different stacking aren't told apart. Wavenumbers are with the slab held still, so by the reduced mass the stretch of a bond to one of its atoms is too low, by up to about half where that atom is much the lighter.", "search": "The learned potential PET-MAD relaxed 112 starts, which were made by docking it at random sites. It then tried 64 changes to the lowest. Another learned potential relaxed 144 more starts. DFT relaxed 3 of the proposed structures.", "known_errors": ["Against 9 binding energies of H, O and small molecules on Ru, Rh and Ir, derived from measurements, the mean absolute error was 0.33 eV (29% of the mean size) in rev-vdW-DF2, 0.49 (43%) in r²SCAN+rVV10, 0.33 (29%) in optB88-vdW and 0.29 (25%) in RPBE. In rev-vdW-DF2, all of them were too strong. RPBE's error is mostly that of NH₃ and two alkanes, which it binds too weakly or not at all. In rev-vdW-DF2, 7 differences between them of over 0.2 eV (0.61 on average) were 25% off, and 100% had the right sign. So rev-vdW-DF2 missed our pass mark (0.2 eV and 25%, with differences under 50% off and 85% right in sign). Trends between faces are barely tested. No measured case had a halogen, a precursor or a large ligand, or was on Mo or a compound.", "A random 75 early fragments were searched again, about three times as hard and from another seed. In rev-vdW-DF2 that found a state over 0.1 eV lower (3% of a mean formation energy) in 6 of them, by at most 0.8 eV. The larger ones among them had had about 50 to 65 starts on PET-MAD, where later ones have 112."], "formation_energy_eV": {"reaction": "2 CH4(g) + SiH4(g) + HCl(g) → SiCl(CH3)2* + 3.5 H2(g)", "rev-vdW-DF2": -1.08, "r²SCAN+rVV10": -1.32, "optB88-vdW": -1.13, "RPBE": 0.18, "range": "1.50 eV, 162% of their mean size (0.24 eV without RPBE)", "signs": "differ, but only by RPBE's"}, "in_rev-vdW-DF2": {"bonded": "Si to 2 Cu; Cl to 1 Cu", "bonds_to_the_slab_Å": {"Si5–Cu(s)": [2.48, 2.49], "Cl10–Cu(s)": [2.57]}, "own_bonds_Å": {"C1–Si5": 1.89, "Si5–C6": 1.89, "Si5–Cl10": 2.19}, "bader_charge_e": -0.05, "bader_charges_e": {"C1": -0.69, "Si5": 1.93, "C6": -0.69, "Cl10": -0.71}, "work_function_eV": {"clean": 5.02, "with_it": 4.61}, "d_band_centre_of_the_bonded_atoms_when_clean_eV": -2.44, "largest_move_of_a_slab_atom_Å": 0.09, "wavenumbers_cm-1": "18 30 35 97 109 146 169 180 186 212 271 372 625 661 718 742 774 837 1215 1226 1380 1388 1389 1403 2921 2923 3001 3003 3021 3023", "poses_and_their_eV_above_it_on_the_structures_mesh": [["Si to 2 Cu; Cl to 1 Cu", 0.0], ["Si to 3 Cu; Cl to 1 Cu", 0.0]], "structure_Å": "C1 0.00 0.00 3.14; H2 -0.99 0.48 3.05; H3 -0.09 -1.04 2.79; H4 0.30 -0.01 4.20; Si5 1.28 1.00 2.17; C6 1.50 2.61 3.14; H7 1.66 2.35 4.20; H8 0.59 3.22 3.06; H9 2.35 3.21 2.79; Cl10 3.13 -0.07 2.66; Cu(s) 0.45 0.04 0.03; Cu(s) 1.69 2.19 0.03; Cu(s) 3.01 -0.01 0.09"}, "run_times": ["a search for a fragment's poses with the learned potential PET-MAD (74 atoms): 486 s on 16 vCPUs (AMD EPYC).", "relaxations with a learned potential, and not DFT (74 atoms): 15 s on one shared H100.", "rev-vdW-DF2 relaxation of a slab, 4 runs (64 to 74 atoms): 33 to 437 s each on 16 vCPUs (AMD EPYC, Intel Xeon).", "rev-vdW-DF2 single point on a slab, with a search for lower electronic states, 3 runs (64 to 74 atoms): 61 to 635 s each on 16 vCPUs (AMD EPYC, Intel Xeon).", "r²SCAN+rVV10 single point on a slab, with a search for lower electronic states, 2 runs (64 to 74 atoms): 156 to 379 s each on 16 vCPUs (AMD EPYC, Intel Xeon).", "optB88-vdW single point on a slab, with a search for lower electronic states, 2 runs (64 to 74 atoms): 51 to 112 s each on 16 vCPUs (AMD EPYC, Intel Xeon).", "RPBE single point on a slab, with a search for lower electronic states, 2 runs (64 to 74 atoms): 42 to 77 s each on 16 vCPUs (AMD EPYC).", "rev-vdW-DF2 force constants of an adsorbate by finite differences in the DFT code, 2 runs (74 atoms): 564 to 585 s each on 16 vCPUs (AMD EPYC)."]}